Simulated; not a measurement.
{"formula": "HfNb2Pd", "space_group": "P4mm", "property": "electric field gradients and quadrupole couplings", "method": {"name": "r²SCAN", "program": "our DFT code", "known_error": "In our tests on 74 crystals, 83 quadrupole couplings of various elements lay typically 10% from the measured ones, and within 25% four times in five, though small ones can be far off."}, "notes": ["The gradients are for atoms at rest. Vzz is the tensor's principal value of largest size. A coupling is the size of eQVzz/h, for the isotope's tabulated quadrupole moment Q (Stone, IAEA, INDC(NDS)-0833, 2021). A site's number counts its element's sites in the structure's order.", "Spin–orbit coupling is left out, which can move the gradients at and beside Hf. In our tests it moved some heavy elements' by next to nothing, and Bi's in Bi₂Se₃ by over half.", "The gradient at Pd is what is left of large parts that cancel. In our repeats of gradients over 0.3 × 10²¹ V/m² that passed our other checks, our DFT code's and VASP's sizes differed by over a quarter at 3 of 36 sites of Pd and 12 of 55 of Pt."], "caution": "Some of these results are doubtful; see the notes after them.", "values": {"sites": {"Hf": {"Vzz_1e21_V_per_m2": 5.16, "asymmetry": 0.0, "isotope": "177Hf", "quadrupole_coupling_size_MHz": 420, "highest_NQR_line_MHz": 90.1}, "Nb1": {"Vzz_1e21_V_per_m2": 4.88, "asymmetry": 0.0, "Vzz_axis": "along c", "isotope": "93Nb", "quadrupole_coupling_size_MHz": 37.7, "highest_NQR_line_MHz": 6.29}, "Nb2": {"Vzz_1e21_V_per_m2": 9.43, "asymmetry": 0.0, "Vzz_axis": "along c", "isotope": "93Nb", "quadrupole_coupling_size_MHz": 73.0, "highest_NQR_line_MHz": 12.2}, "Pd": {"Vzz_1e21_V_per_m2": -9.13, "asymmetry": 0.0, "isotope": "105Pd", "quadrupole_coupling_size_MHz": 146, "highest_NQR_line_MHz": 43.7}}}, "structure": {"cell": {"a": 3.338, "c": 6.485}, "sites": [["Hf", "1a", 0, 0, 0], ["Nb", "1a", 0, 0, 0.4922], ["Nb", "1b", 0.5, 0.5, 0.2659], ["Pd", "1b", 0.5, 0.5, 0.753]], "relaxed_in": "r²SCAN", "starting_structure": "a calculated one from the Alexandria database"}, "ground_state": {"method": "r²SCAN", "program": "our DFT code", "energy_above_hull_meV_per_atom": 103, "magnetic_order": "none"}, "notes_on_the_results": {"notes": ["By Löwdin's projections, Nb1's d orbitals hold 4.24 electrons, and dxy + dx²−y² − (dxz + dyz)/2 − dz² is +0.10, with z along the axis of Vzz; Nb2's d orbitals hold 4.48 electrons, and dxy + dx²−y² − (dxz + dyz)/2 − dz² is 0.00, with z along the axis of Vzz. These counts move charge from anions to cations, so they compare only between sites with like neighbours, and to about 0.03 electron. A positive imbalance makes Vzz more positive, but uneven p orbitals, which aren't counted, often outweigh it.", "At Hf and Pd, a coarser mesh of k-points may change the gradient by up to a quarter, or by 0.04 × 10²¹ V/m² where it is small."]}, "run_times": {"this_property": ["Our DFT code, r²SCAN single point with electric field gradients (4 atoms, 13,824 k-points): 45 s on 16 vCPUs (Intel Xeon).", "Our DFT code, r²SCAN single point with electric field gradients (4 atoms, 5,202 k-points): 86 s on 4 vCPUs (Intel Xeon).", "Our DFT code, r²SCAN single point (4 atoms, 2,744 k-points): 60 s on 4 vCPUs (Intel Xeon).", "Together these used 22 vCPU-minutes."]}}